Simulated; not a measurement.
{"formula": "WRh2Pt", "space_group": "Ama2", "property": "optical response and colour of a metal", "method": {"name": "r²SCAN", "program": "dft", "known_error": "In our tests on 21 metals, its reflectance near 633 nm missed the measured one by 4 percentage points in the median, but by 19 to 28 in copper, TiN and AuAl₂, and in an earlier test by 38 in VN."}, "notes": ["The spectrum is that of independent particles, without local fields or spin–orbit coupling. The free electrons' damping isn't calculated, but taken as 0.1 eV. The transitions between bands are smeared by 0.1 eV, and their lifetimes, which would smooth peaks and dips, are left out.", "A reflectance is a flat surface's at normal incidence, and the colour is that of its mirror reflection in daylight. They and ε are means over polarisations. The film is free-standing and has that mean ε, and the sunlight is AM1.5G. The sphere is far smaller than the wavelength, and a value for a range is a mean over photon energy.", "The lowest plasmon is taken as the first energy at which ε₁ rises through zero with an ε₂ under 2, or under 5 if that zero is sharp."], "structure": {"cell": {"a": 4.402, "b": 9.564, "c": 5.489}, "sites": [["W", "4b", 0.25, 0.1685, 0], ["Rh", "4b", 0.25, 0.1686, 0.4913], ["Rh", "4b", 0.25, 0.4182, 0.7455], ["Pt", "4b", 0.25, 0.4143, 0.2494]], "relaxed_in": "r²SCAN", "starting_structure": "a calculated one from the Open Quantum Materials Database"}, "values": {"unscreened_plasma_energy_of_free_electrons_eV": 2.93, "least_unscreened_plasma_energy_over_polarisations_eV": 2.28, "polarisation_of_plasmon_and_onset": "along b", "lowest_plasmon_eV": null, "interband_onset_eV": null, "reflectance_percent": {"450 nm": 65, "550 nm": 62, "633 nm": 61, "650 nm": 61}, "permittivity_at_633_nm": {"ε1": 17, "ε2": 41}, "interband_ε2": {"0.5 eV": 87, "0.75 eV": 49, "1 eV": 44, "1.25 eV": 36, "1.5 eV": 41, "2 eV": 42, "3 eV": 39, "5 eV": 9.7}, "colour_CIELAB": {"L*": 83, "a*": 1, "b*": -3, "C*": 3}, "sunlight_absorbed_by_an_opaque_piece_percent": 37, "daylight_through_a_10_nm_film_percent": 9, "width_of_hyperbolic_range_eV": 0.0, "absorption_of_a_small_sphere_in_water_um2_per_um3": {"400 to 700 nm": 5.8, "700 to 1350 nm": 2.8}, "mean_interband_ε2_from_800_to_2500_nm": 48}, "ground_state": {"method": "r²SCAN", "program": "dft", "energy_above_hull_meV_per_atom": 20, "magnetic_order": "none"}, "notes_on_the_results": {"notes": ["The free electrons' plasma energy is 2.93 eV (2.3 along a, 3.3 along b and 3.2 along c). The plasmon is given for light polarised along b, where the crystal conducts best. That polarisation's ε₁ first rises through zero at 0.73 eV, but with an ε₂ of 53 that is too damped to count as a plasmon. That polarisation has no plasmon up to 24 eV.", "For light polarised along b, the ε₂ of the transitions between bands is already over 1 at 0.3 eV, the lowest energy that is looked at, so no onset is given.", "The absorption of a small sphere of it in water has no strong, clear peak between 0.5 and 5 eV, but rises to 45 μm² per μm³ by 5 eV. The sphere's plasmon needs ε₁ near −3.5 and a small ε₂.", "From 2.56 eV to 2.86 eV, ε₁ is negative for one polarisation and positive for another, and that is the widest of several such stretches. But to count as hyperbolic it has to be larger in size than ε₂ in both, and no such range is 0.05 eV wide. Within that stretch it comes nearest at 2.71 eV, where ε is −5.6 + 46i along a, 5.0 + 43i along b and 3.6 + 40i along c."]}, "run_times": {"this_property": ["r²SCAN single point with independent-particle optics (8 atoms, 504 k-points, 252-point k-mesh for the optics, 143 bands, k·p interpolation between the k-points): 2.3 min on 4 vCPUs (AMD EPYC)."]}}